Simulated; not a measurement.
{"formula": "U3As4", "space_group": "I-43d", "property": "a calculation that gave no result", "of": {"calculation": "small strains"}, "method": {"name": "small strains, for the crystal as relaxed in r²SCAN", "program": "The DFT code for the ground state"}, "notes": ["The remaining notes are on the crystal's structure and ground state.", "A partly filled 5f shell has several states in r²SCAN, and a calculation can end in one that is up to 0.1 eV per atom above the lowest, with another gap and another ranking of the magnetic orders. In our tests, r²SCAN's volumes for metals with moments on uranium ran from 4% too small to 7% too large.", "DFT can miss strong correlation in the 5f bands of uranium, so the real states at the Fermi level may be quite different.", "r²SCAN can give a metal moments that are too large, or that the real one lacks, and can choose the wrong order."], "caution": "The crystal's structure or ground state is in some doubt; see the notes after the results.", "structure": {"cell": {"a": 8.608}, "sites": [["U", "12a", 0.375, 0, 0.25], ["As", "16c", 0.0792, 0.0792, 0.0792]], "relaxed_in": "r²SCAN", "starting_structure": "a calculated one from the Materials Project"}, "ground_state": {"method": "r²SCAN", "program": "dft", "energy_above_hull_meV_per_atom": 0, "magnetic_order": "ferromagnetic"}, "notes_on_the_results": {"notes": ["A strained cell's electrons did not reach self-consistency.", "The remaining notes are on the crystal's structure and ground state.", "The ground state's moments on uranium are the spins alone, without the orbital moments that spin–orbit coupling brings. The real moments on uranium, and their order, may be quite different, and in many such metals they vanish.", "Spin–orbit coupling takes the ground state's density of states at the Fermi level from 0.45 to 0.60 per eV per atom."]}, "run_times": {"this_calculation": ["r²SCAN relaxation in a fixed cell for the elastic constants, with its SCF unconverged, 4 runs (14 atoms, 9×9×9 k-mesh, spin-polarised): 18 to 33 min each on 16 vCPUs (AMD EPYC), summing to 98 min."]}}